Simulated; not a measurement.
{"film": "amorphous In–Ga–Zn oxide (In:Ga:Zn = 1:2:1)", "defect": "one added H", "method": "Plane-wave PAW DFT in VASP 6.6.1, with the potentials In_d, Ga_d_GW, Zn, O and H, at 450 eV, in a periodic amorphous cell of about 72 metal atoms, made self-consistent at the one k-point (¼, ¼, ¼). Each run begins with a rough one in PBEsol, which in a charged cell gives a BRMIX warning, as it starts from neutral atoms. Every run is a single point at a structure that r²SCAN relaxed in our DFT code, in a cell that a learned potential had quenched. A defect's structure is a minimum from a search about one site. It needn't be the lowest there, nor its charge the stable one. The cell has one defect for about 100 O, and a uniform background cancels any charge. Its O are matched to the perfect film's by the least movement, which also names any vacant site, and a distance from the defect is from the nearest of that site and its H. r²SCAN and LAK are meta-GGAs, and HSE06 is a screened hybrid. A quadrupole coupling, as NMR sees it, is C_Q = eQV_zz/h, where V_zz is the largest principal value in size of the electric field gradient at the nucleus, with the atoms at rest and no spin. η is that tensor's asymmetry, from 0 to 1, and near 1 the sign of C_Q means little. Q is 2.85783 for ²H, −25.58 for ¹⁷O, 772 for ¹¹⁵In, 107 for ⁷¹Ga and 122 for ⁶⁷Zn, in mb (Pyykkö, Mol. Phys. 116, 1328, 2018), the last good to 8%. The cores are frozen, so their polarisation is left out. The atoms described are any H, any hydroxyl's O, the nearest metal to any H on metal and, where electrons are trapped, the nearby metal or pair of metals whose spheres gain most s electrons in r²SCAN. Beside an H, those must also match the metals that hold the electrons in our DFT code. If that leaves no O or no metal, the most changed one is added, which is that within 4 Å whose 1s level the defect moves most, up or down. In, Ga and Zn count as bonded to O within 2.65, 2.35 and 2.5 Å, and to H within 2.45, 2.2 and 2.25, and H to O within 1.3.", "film's_making": "The film is modelled by 8 cubic, periodic and stoichiometric cells of 171 atoms, with no surface and no hydrogen of their own. A learned potential cooled each from a melt, at 10 K/ps from 1,900 to 700 K, at no pressure. r²SCAN relaxed the cells to zero pressure, though a cube keeps a shear stress of about 1 GPa, and aged them: it put a vacancy (neutral, and +2) or a proton at each O, or a hydride beside each metal atom, relaxed, undid that and relaxed again, and kept any form that was over 0.04 eV lower with no O–O or metal–metal bond. A wider search can still find lower ones. A sputtered or ALD film isn't made so, and its structure may differ.", "known_errors": "Against PySCF's r²SCAN with all electrons in 11 small molecules, the gradients at In, Ga and Zn were on average 10 to 12% too small with the usual potentials, and 2 to 4% with semicore ones, which free the next s and p shells. With either they were about 4% too small at O, and 3% too large at H. In four cells of amorphous InGaZnO₄, semicore potentials raised In's by 10%, Ga's by 9% and Zn's by 4%. No value here is corrected for that. In five defects' cells with the usual potentials, a cutoff of 600 eV or four k-points moved an element's in r²SCAN by under 1% on average. No larger cell was tried, and no second code has repeated a film.", "lab_check": "Against seven measured couplings of Zn, Ga and O in crystalline oxides and hydroxides, r²SCAN's median miss was 20%, which misses our bar of 15%, LAK's 20% and HSE06's 18%. r²SCAN's were 20 to 26% too small at three Ga, 43% at the one Zn, and up to 17% too large at three O. With semicore potentials, which we tried afterwards, its median miss was 18%. We found none at In or H, or in a film.", "series": "Quadrupole couplings: added H atoms in amorphous In–Ga–Zn oxide (In:Ga:Zn = 1:2:1)", "cell": {"name": "cell 5, site 151", "atoms_with_no_defect": "In18 Ga36 Zn18 O99", "side_Å": 13.03, "film's_density_g/cm³": 5.66}, "charge": "+1", "hydrogen_is": "a hydroxyl", "atoms_within_4_Å_of_the_defect_or_described_below,_by_their_numbers_in_this_cell,_xyz_in_Å": "H 171: 0.00 0.00 0.00; O 120: -0.71 -0.44 -0.53; O 139: 1.02 0.74 1.18; Zn 69: -0.61 1.90 0.95; Zn 66: -0.63 -0.43 -2.50; Ga 29: -2.59 -0.59 -0.02; Ga 44: -0.37 -2.74 -0.08; O 151: -0.07 -2.24 1.66; O 123: -2.49 1.14 0.64; In 17: 1.58 -1.05 2.15; O 73: 0.73 -2.46 -1.50; Ga 38: 2.26 -1.10 -1.76; O 104: 1.21 -0.07 -2.93; O 136: 2.80 -1.54 0.06; O 78: -0.48 3.15 -0.54; O 75: -2.21 -2.53 -0.21; In 14: 2.60 2.20 1.36; O 146: -1.44 2.35 2.65; Zn 71: -1.08 2.81 -2.44; O 122: 2.70 2.67 -0.84; O 99: -1.67 1.21 -3.40; O 74: -3.68 -0.49 -1.48", "nuclei": [{"nucleus": "²H of atom 171", "is": "a hydroxyl's H", "neighbours_(and_how_many_O_each_metal_has)": "nearest O at 0.990 and 1.73 Å; its O has Ga at 1.95 Å (5 O), Zn at 1.97 Å (4 O)", "C_Q_MHz": {"r²SCAN": 0.212, "LAK": 0.21, "HSE06": 0.212}, "η": {"r²SCAN": 0.05, "LAK": 0.05, "HSE06": 0.05}}, {"nucleus": "¹⁷O of atom 120", "is": "a hydroxyl's O", "neighbours_(and_how_many_O_each_metal_has)": "Ga at 1.95 Å (5 O), Zn at 1.97 Å (4 O); H at 0.990 Å", "from_the_defect_Å": 0.99, "in_the_perfect_film": "Ga at 1.93 Å (5 O), Ga at 1.95 Å (4 O), Zn at 1.98 Å (4 O), Zn at 2.16 Å (5 O)", "moved_from_there_Å": 0.18, "in_the_perfect_film_in_r²SCAN": {"C_Q_MHz": -1.15, "η": 0.8}, "C_Q_MHz": {"r²SCAN": -5.99, "LAK": -6.17, "HSE06": -6.06}, "η": {"r²SCAN": 0.63, "LAK": 0.59, "HSE06": 0.63}}, {"nucleus": "⁶⁷Zn of atom 69", "is": "the most changed metal within 4 Å", "neighbours": "O at 1.94, 1.95, 2.02 and 2.05 Å; nearest metal Ga at 2.97 Å", "from_the_defect_Å": 2.21, "in_the_perfect_film": "O at 1.98, 2.01, 2.06, 2.08 and 2.16 Å; nearest metal Zn at 2.99 Å", "moved_from_there_Å": 0.52, "in_the_perfect_film_in_r²SCAN": {"C_Q_MHz": -13.0, "η": 0.62}, "C_Q_MHz": {"r²SCAN": 18.7, "LAK": 19.1, "HSE06": 19.1}, "η": {"r²SCAN": 0.67, "LAK": 0.64, "HSE06": 0.66}}], "other_atoms_within_4_Å": {"columns": "the atom (and its neighbours), its distance from the defect in Å, C_Q in MHz in the perfect film in r²SCAN, the same here in r²SCAN, LAK and HSE06, and η here in r²SCAN", "rows": ["O 139 (In2Zn) 1.73 5.66 4.85 4.43 5.11 0.63", "Zn 66 (4 O) 2.62 20.0 -24.2 -24.6 -25.2 0.64", "Ga 29 (5 O) 2.65 -9.6 -11.8 -11.9 -12.1 0.22", "Ga 44 (4 O) 2.77 23.2 25.2 25.6 26.0 0.73", "O 151 (InGa2) 2.78 5.48 5.28 4.94 5.50 0.35", "O 123 (Ga2Zn2) 2.81 -2.61 -2.54 -2.47 -2.62 0.73", "In 17 (5 O) 2.86 329 307 305 326 0.97", "O 73 (Ga3) 2.97 5.37 5.50 5.30 5.61 0.93", "Ga 38 (5 O) 3.07 20.0 17.8 17.8 18.4 0.33", "O 104 (InGaZn) 3.16 4.62 4.44 4.17 4.55 0.66", "O 136 (InGa2Zn) 3.20 -2.15 -1.98 -1.93 -2.06 0.52", "O 78 (GaZn3) 3.23 2.32 1.76 -1.64 1.83 0.96", "O 75 (In2Ga2) 3.37 -2.09 -2.68 -2.60 -2.74 0.52", "In 14 (6 O) 3.67 229 180 179 188 0.37", "O 146 (InGaZn2) 3.82 2.00 1.24 1.11 1.37 0.27", "Zn 71 (4 O) 3.88 -16.9 17.5 17.7 17.7 0.89", "O 122 (InGa2) 3.89 6.03 6.03 5.59 6.29 0.70", "O 99 (GaZn3) 3.98 -3.24 -3.17 -3.02 -3.31 0.43", "O 74 (InGaZn) 4.00 2.82 3.18 2.99 3.32 0.29"]}, "run_times": ["r²SCAN ground state, with core levels and field gradients, in VASP, 2 runs (171 to 172 atoms): 551 to 1,101 s each on 16 vCPUs (AMD EPYC).", "LAK ground state, with core levels and field gradients, in VASP (172 atoms): 1,057 s on 16 vCPUs (AMD EPYC).", "HSE06 ground state, with core levels and field gradients, in VASP (172 atoms): 2,743 s on 16 vCPUs (Intel Xeon)."]}